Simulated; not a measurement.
{"formula": "Tl2PaTaO8", "space_group": "Cmmm", "property": "band gap", "method": {"name": "HSE06, without phonons or spin–orbit coupling, but for the values that name the coupling", "program": "dft", "known_error": "In our three tests on gaps that end in an empty f level, HSE06 without spin–orbit coupling lay 0 to 1.1 eV above the measured optical gap."}, "notes": ["The change that spin–orbit coupling makes to the gap is from HSE06 made self-consistent with it.", "The remaining notes are on the crystal's structure and ground state.", "Few compounds of Pa have been made, so a missing competing phase is likelier than usual."], "structure": {"cell": {"a": 6.999, "b": 7.196, "c": 6.723}, "sites": [["Tl", "4k", 0, 0, 0.2601], ["Pa", "2b", 0.5, 0, 0], ["Ta", "2c", 0.5, 0, 0.5], ["O", "4g", 0.1994, 0, 0], ["O", "4h", 0.2164, 0, 0.5], ["O", "8n", 0, 0.3223, 0.2707]], "relaxed_in": "r²SCAN", "starting_structure": "a calculated one from the Alexandria database"}, "values": {"band_gap_eV": 3.05, "gap_type": "direct", "valence_top_at": "Γ", "conduction_bottom_at": "Γ", "least_direct_gap_eV": 3.05, "band_gap_with_spin_orbit_eV": 2.92, "least_direct_gap_with_spin_orbit_eV": 2.92}, "ground_state": {"method": "r²SCAN", "program": "dft", "energy_above_hull_meV_per_atom": 43, "band_gap_eV": 2.08, "band_gap_with_spin_orbit_eV": 1.95, "magnetic_order": "none"}, "run_times": {"this_property": ["HSE06 single point, 2 runs (12 atoms): 10 s (32 k-points) and 20 s (64 k-points) on 16 vCPUs (AMD EPYC).", "HSE06+SOC single point (12 atoms, 32 k-points): 2.7 min on 16 vCPUs (Intel Xeon).", "Together these used 51 vCPU-minutes."]}}